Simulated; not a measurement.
{"material": "amorphous Al₆₇Si₁₈Bi₁₅ oxide", "nominal_atomic_percent": {"Al": 25.87, "Bi": 5.79, "O": 61.39, "Si": 6.95}, "how_its_cells_were_made": "The learned potential PET-MAD-S 1.6 cooled 6 melts of about 101 atoms (starting temperature 3200 to 3400 K) at 71 to 76 K/ps, with its pressure corrected to DFT's, to 45% of their starting temperature, and then to 300 K in a few ps. VASP, in r²SCAN+rVV10 without spin, then relaxed each glass's atoms and volume at 0 K. Springs kept the hot anions from pairing. So fast a quench leaves more disorder than a real glass has, and the composition may really crystallise or unmix.", "cell": "Number 4 of 6. One cell's values scatter about the glass's.", "atoms_in_the_cell": {"Al": 26, "Bi": 6, "O": 62, "Si": 7}, "structure": {"method": "A learned potential's quench, last relaxed in r²SCAN+rVV10 by our DFT code.", "cubic_cell_side_angstrom": 10.705, "positions_angstrom": {"Al": [[4.39, 10.01, 2.43], [2.2, 6.05, 4.32], [3.53, 0.73, 0.17], [4.25, 0.56, 5.39], [3.53, 2.33, 2.9], [9.93, 4.89, 4.56], [2.12, 7.64, 8.98], [1.91, 4.66, 6.72], [2.97, 10.44, 7.7], [8.99, 4.63, 7.54], [0.18, 0.97, 0.17], [1.7, 9.18, 1.03], [1.77, 4.33, 1.35], [0.11, 10.14, 8.13], [0.39, 2.24, 2.94], [7.68, 2.65, 10.44], [0.92, 7.4, 6.49], [4.67, 8.51, 9.76], [10.48, 10.41, 3.23], [3.62, 8.31, 4.86], [6.85, 2.32, 5.13], [1.72, 1.44, 5.48], [5.83, 7.42, 7.13], [7.59, 6.43, 2.99], [9.09, 9.06, 10.02], [1.17, 2.47, 8.28]], "Bi": [[6.83, 9.23, 4.75], [7.48, 6.11, 9.93], [10.46, 6.83, 1.57], [6.34, 0.11, 8.46], [5.19, 5.2, 4.73], [4.04, 6.59, 1.36]], "O": [[6.52, 6.9, 4.25], [7.43, 7.74, 6.53], [9.13, 7.38, 10.58], [3.6, 7.08, 10.04], [3.28, 1.9, 4.59], [6.1, 9.81, 2.33], [5.45, 5.71, 6.93], [1.75, 6.3, 7.68], [7.9, 7.95, 2.15], [6.66, 5.28, 1.96], [1.04, 8.68, 7.81], [0.23, 4.61, 0.52], [1.95, 2.8, 2.22], [5.75, 7.91, 0.58], [5.88, 0.88, 4.81], [5.87, 3.22, 6.38], [8.49, 1.92, 5.51], [2.55, 10.67, 6.01], [10.29, 10.34, 9.88], [3.38, 8.93, 8.51], [1.22, 7.95, 10.58], [10.26, 3.72, 8.49], [6.01, 7.92, 8.76], [1.57, 0.68, 8.33], [8.97, 6.33, 8.17], [7.7, 9.7, 0.14], [8.87, 4.66, 5.87], [0.73, 0.95, 4.13], [0.86, 2.48, 10.09], [3.31, 8.78, 1.7], [4.55, 0.53, 7.26], [3.1, 4.93, 5.43], [1.28, 2.83, 6.49], [4.62, 3.67, 2.57], [3.69, 2.13, 9.94], [6.91, 3.36, 3.72], [6.95, 1.96, 9.03], [9.97, 7.69, 6.08], [9.15, 10.26, 4.39], [9.1, 8.94, 8.27], [10.41, 0.95, 1.92], [0.75, 5.53, 5.36], [3.08, 4.51, 0.19], [9.36, 2.1, 10.62], [7.66, 10.39, 6.51], [1.87, 5.7, 2.52], [4.69, 10.24, 10.3], [10.41, 3.63, 3.5], [10.25, 0.36, 6.76], [1.86, 0.12, 0.43], [0.43, 9.06, 2.3], [3.86, 6.83, 3.85], [7.36, 4.45, 8.21], [6.63, 2.74, 1.07], [4.9, 8.4, 6.05], [8.59, 4.29, 10.41], [1.99, 7.75, 5.13], [2.45, 3.79, 8.34], [4.95, 4.19, 8.94], [3.95, 0.92, 1.92], [9.25, 6.02, 3.34], [4.06, 9.84, 4.13]], "Si": [[10.15, 3.55, 10.19], [8.95, 0.43, 5.82], [6.89, 8.88, 1.28], [6.26, 3.7, 2.28], [8.88, 7.69, 7.23], [5.88, 4.25, 7.62], [3.54, 3.67, 9.57]]}}, "density": {"method": "The volume that VASP's r²SCAN+rVV10 gave after the learned potential's quench.", "known_error": "It was 4% from the measured density (root mean square) in 45 oxide glasses and dense films.", "g_per_cm3": 4.26}, "thermal_conductivity": {"method": "Calculated by the harmonic theory of Allen and Feldman, in r²SCAN+rVV10 without spin, by our plane-wave PAW DFT code. That relaxed the cell's atoms again at its volume, to 0.003 eV/Å, and found its force constants by perturbation theory, at 500 eV and Γ. They were interpolated to 4×4×4 wavevectors, with the long-ranged forces of the Born charges. A mode's diffusivity sums its couplings to the others by the heat flux, and we gave that sum's delta function a Gaussian's standard deviation of 1.4 meV, which is four spacings of the lower half of the modes. The modes have Bose–Einstein statistics, and the structure is frozen at every temperature. Anharmonicity, the long free paths of sound waves, any electrons' heat and a film's interfaces are left out.", "known_error": "It usually reads low, and it failed its check on films. For about 55 bulk oxide glasses at room temperature, it gave a median 0.8 of the measured value, and 0.65 to 1.1 for eight in ten. About a quarter of those were measured as diffusivities, which we multiplied by our own heat capacities. For 19 oxide and nitride films the median was 0.8 too, but that range was 0.5 to 1.6, and it predicted the changes between one laboratory's films no better than assuming none. In–Zn and In–Ga–Zn oxides read 0.45 to 0.75, and no oxide of Hf or Zr could be checked. Other temperatures are nearly unchecked, and the cold values can be much lower still, as Si₃N₄'s was at 100 K.", "at_300_k_w_per_m_k": 0.997, "along_x_y_and_z_at_300_k_w_per_m_k": [0.988, 0.916, 1.08], "by_temperature_w_per_m_k": {"100 K": 0.406, "150 K": 0.624, "200 K": 0.789, "250 K": 0.909, "300 K": 0.997, "400 K": 1.11, "500 K": 1.18, "600 K": 1.22}}, "dielectric_response": {"method": "Perturbation theory in r²SCAN+rVV10 by our DFT code, on a shifted 2×2×2 mesh, with the ions' part from the harmonic modes at Γ. One soft mode can dominate that part in a cell.", "known_error": "These weren't themselves checked against measurements. In 356 oxide cells both constants were a median 2% above those of a method in VASP, whose static constant erred by about 25% against measured oxides. That one was 1.6 to 1.8 times too high for five of nine films with much La or Zr, and only 0.4 to 0.6 of the four highest measured constants, those of Nb₂O₅, SrTa₂O₆, LaLuO₃ and a bismuth borate.", "electronic_dielectric_constant": 3.18, "static_dielectric_constant": 11.1, "mean_born_charges_e": {"Al": 2.79, "Bi": 4.07, "O": -1.94, "Si": 3.29}}, "run_times": ["r²SCAN+rVV10 relaxation, perturbation theory with a field and Allen–Feldman sums in our DFT code (101 atoms): 428 s on 16 vCPUs (AMD EPYC)."]}